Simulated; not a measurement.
{"formula": "Na2Ag2UTe4", "space_group": "C2/m", "property": "plasma frequency and Fermi velocity", "method": {"name": "r²SCAN+rVV10", "program": "The DFT code and BoltzTraP2 26.3.1", "known_error": "In our tests on 28 metals, its plasma frequencies missed the measured ones by 13% in the median and were mostly too high, most of all in the magnets Fe and FeSn, at 1.7 and 2.6 times the measured."}, "notes": ["BoltzTraP2 interpolated the bands from 313 irreducible k-points. The sums over the Fermi surface are at 300 K, without spin–orbit coupling. The plasma frequency is Drude's, unscreened. All electrons are taken to have one mean free path λ, which isn't calculated. Correlations that make electrons heavier are left out.", "In reality an actinide's 5f bands are much changed by spin–orbit coupling and by correlation, which are left out, so these figures are only a rough guide wherever those bands reach the Fermi level.", "These are the figures of the magnetic order that is given, and can change much with that order.", "The remaining notes are on the crystal's structure and ground state.", "A partly filled 5f shell has several states in r²SCAN, and a calculation can end in one that is up to 0.1 eV per atom above the lowest, with another gap and another ranking of the magnetic orders. In our tests, r²SCAN's volumes for metals with moments on uranium ran from 4% too small to 7% too large.", "DFT can miss strong correlation in the 5f bands of uranium, so the real states at the Fermi level may be quite different.", "r²SCAN+rVV10 can give a metal moments that are too large, or that the real one lacks, and can choose the wrong order."], "caution": "Some of these results are doubtful; see the notes after them.", "structure": {"cell": {"a": 15.808, "b": 4.402, "c": 8.14, "beta": 115.1}, "sites": [["Na", "4i", 0.1309, 0, 0.5724], ["Ag", "4i", 0.3123, 0, 0.0035], ["U", "2a", 0, 0, 0], ["Te", "4i", 0.2121, 0, 0.2338], ["Te", "4i", 0.5026, 0, 0.7377]], "relaxed_in": "r²SCAN+rVV10", "starting_structure": "a calculated one from the Alexandria database"}, "values": {"plasma_frequency_eV": 1.19, "rms_fermi_velocity_1e5_m_per_s": 2.24, "resistivity_times_mean_free_path_1e-16_ohm_m2": 118, "lowest_plasma_frequency_eV": 0.16, "highest_plasma_frequency_eV": 2.04, "resistivity_times_mean_free_path_along_best_axis_1e-16_ohm_m2": 43.2, "resistivity_times_mean_free_path_along_worst_axis_1e-16_ohm_m2": null}, "ground_state": {"method": "r²SCAN+rVV10", "program": "dft", "energy_above_hull_meV_per_atom": 0, "magnetic_order": "antiferromagnetic"}, "notes_on_the_results": {"notes": ["The plasma frequency is 2.04 eV along b, 0.26 normal to the bc plane and 0.16 along c, with a root mean square of 1.19. On their own k-mesh, these sums have 0.31 states per eV and atom at the Fermi level.", "The resistivity times λ is 43.2 × 10⁻¹⁶ Ω m² along b, 583 at 9° from the normal to the bc plane and 1900 at 9° from c, with a harmonic mean of 118. A product of over 999 isn't given as a value, since it is only rough, and the k-mesh's noise can make it far too low.", "A plasma frequency under 0.2 eV may be mostly the k-mesh's noise.", "Its free electrons move almost only along one direction. Such a metal often opens a gap by a Peierls distortion, which needs a larger cell or less symmetry than the relaxation allows.", "In this method it has few carriers, whose number rests on a slight overlap of the bands, so these figures are only rough.", "The remaining notes are on the crystal's structure and ground state.", "The ground state's moments on uranium are the spins alone, without the orbital moments that spin–orbit coupling brings. The real moments on uranium, and their order, may be quite different, and in many such metals they vanish."]}, "run_times": {"this_property": ["r²SCAN+rVV10 single point with band energies, 5 runs (18 atoms, 216 k-points, spin-polarised): from 93 s to 4.1 min (both of those: bands at 320 k-points) on 16 vCPUs, summing to 13 min.", "BoltzTraP2, band interpolation and Boltzmann transport, 3 runs (18 atoms, 8 bands): from 3 s (64 irreducible k-points) to 3 s (313 irreducible k-points) on 4 vCPUs (Intel Xeon), summing to 9 s.", "Together these used 3.5 vCPU-hours."]}}